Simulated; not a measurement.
{"material": "amorphous SiO₂/largely crystalline HfO₂ with an oxide layer of 75% Pr and 25% Ba", "family": "dipole layers between amorphous silica and largely crystalline hafnia", "design": {"dopant": "Ba", "codopant": "Pr", "share": 75}, "added_cations_1e14_per_cm2": {"Ba": 1.81, "Pr": 5.44}, "method": "Learned potentials made this structure. NEP89 quenched the two films, and PET-MAD relaxed them, and then, with every mass set to 25 u, melted the middle of the stack at 5000 K, held it at 3200 K for 4.5 ps, cooled it to 1400 K in 9 ps and then to 100 K, and relaxed it. r²SCAN in our DFT code at 500 eV (PAW, Γ point, dipole correction) then relaxed it for up to 12 steps, towards 0.12 eV/Å. Atoms tagged 0 stayed where the potentials put them, and those tagged 2 moved as one body. The undoped stacks' and crystalline oxides' values were calculated beforehand in our DFT code, with the same PAW files. A threshold shift is the vacuum step of a blank, which is the same stack with a layer of HfO₂, less this stack's. The learned potential is poor for open 4f shells, so it melted La in place of Pr, and only the DFT relaxation tells the two apart. There Pr is trivalent, with its 4f electrons held in the core, so their levels are left out of the gap.", "check_against_measurements": "This method missed its check: for six elements, differences between mean shifts were 0.32 V off, where 0.25 was allowed and predicting no change gives 0.44. That supports a large change's direction, and not its size. The other quantities are unchecked. No measured shift was compared for Ba. No measured shift was compared for Pr.", "limits": "There is no silicon channel, gate metal or fixed charge, and the layer was put at the interface by hand. The potentials have no explicit long-range electrostatics. PET-MAD's energies favour large dipoles more than r²SCAN's do, so it probably exaggerates differences between layers. The slab's free faces can set its gap. The melt's height is fixed by an assumed volume for each oxide, which the added thickness mostly repeats.", "note": "This is one small glass. Its step scatters from glass to glass by 0.6 to 1.2 V, depending on the layer, so only the mean of many is a prediction. A state's shares are as our DFT code divides it among the atoms, and another division would give other shares.", "caution": "Some of these results are doubtful; see the notes after them.", "zero_of_the_shifts": "The blank only adds HfO₂ to HfO₂, which should shift nothing, yet its vacuum step lies 0.26 ± 0.05 V from that of the stack with no layer, for an unknown cause. So the zero of these shifts is unsure by about that much, and those from the blank were mostly more negative than the measured ones.", "threshold_shift_of_all_cells_V": {"mean": -0.905, "standard_error": 0.081, "cells": 128, "mean_from_the_stack_with_no_layer": -0.641}, "r2SCAN": {"vacuum_step_hafnia_less_silica_eV": -0.55, "slab_gap_eV": 4.243, "highest_filled_state_shares": {"Si": 0.0, "O": 0.94, "Hf": 0.03, "Pr": 0.02, "Ba": 0.01}, "lowest_empty_state_shares": {"Si": 0.0, "O": 0.42, "Hf": 0.58, "Pr": 0.0, "Ba": 0.0}, "threshold_shift_V": -0.959, "largest_force_left_eV_per_angstrom": 1.562, "dopants": {"Ba": {"effective_coordination_number": 5.98, "oxygen_bond_angstrom": 2.757, "share_of_its_oxygens_on_Si": 0.31, "share_of_its_oxygens_on_Hf": 0.62}, "Pr": {"effective_coordination_number": 4.87, "oxygen_bond_angstrom": 2.388, "share_of_its_oxygens_on_Si": 0.62, "share_of_its_oxygens_on_Hf": 0.42}}, "Si_O_Si_bridges": 41, "oxygens_on_one_Si": 14, "O_O_bonds": 0}, "structure_from_the_learned_potentials": {"cell_angstrom": [10.5, 10.5, 30.0], "elements": "Si O O O O O O Si O Si O O Si O Si Si O O O O O O O Si O Si Si Si O Si O O Si O Si O O O Si Si O O O O O O Si Si O O O O O O Si Si O O O O O Si Si O O O O Si O Si O Si O Hf Hf O Hf Hf Hf O O Hf Hf O O Hf Hf O Hf O O O O O O O Hf O Hf Hf O O O Hf O O O O O O Hf O O Hf O O O Hf O O O Hf O O O Hf O Hf O O O O O O O Hf Hf O Hf Hf O O O O O O O Pr O O Pr O Ba Ba O O Pr O Pr O O Pr Pr", "tags": "0001010101010001011001101010100111000001011010011110001100101100101111101222212122212212112121222111122122112211111112222221122111212121122121111111111111111111111", "positions_angstrom": [[4.192, 7.309, 6.45], [10.113, 2.678, 7.126], [5.676, 0.878, 5.328], [3.669, 5.66, 12.653], [7.445, 2.252, 6.833], [2.29, 1.556, 13.559], [2.158, 2.069, 6.604], [5.182, 8.633, 11.926], [2.629, 6.923, 6.222], [1.208, 1.084, 12.502], [1.363, 6.406, 8.55], [1.538, 5.536, 11.165], [7.486, 5.762, 8.784], [6.693, 7.176, 8.671], [5.198, 10.013, 6.147], [7.97, 0.339, 9.879], [8.448, 8.192, 6.583], [7.594, 4.968, 10.152], [5.411, 1.253, 14.361], [10.499, 6.681, 6.182], [5.989, 3.708, 5.46], [3.701, 2.868, 10.675], [1.755, 8.096, 10.565], [3.377, 1.341, 7.4], [1.621, 4.67, 13.755], [1.363, 6.176, 6.922], [8.419, 5.787, 14.833], [5.959, 2.256, 6.21], [6.073, 9.732, 12.675], [1.162, 3.162, 7.286], [6.44, 9.789, 7.168], [6.244, 4.737, 18.638], [0.958, 6.734, 10.102], [8.812, 0.126, 11.254], [8.837, 1.728, 7.43], [5.156, 6.067, 6.09], [8.263, 9.516, 8.986], [6.666, 4.734, 7.83], [5.213, 7.354, 9.288], [7.968, 8.652, 15.94], [4.788, 8.552, 5.544], [1.208, 9.937, 12.46], [4.826, 6.021, 10.186], [4.737, 2.256, 7.31], [5.687, 4.326, 12.126], [1.644, 3.34, 8.841], [6.424, 5.077, 6.236], [6.44, 0.084, 14.014], [6.47, 0.806, 10.12], [7.907, 0.819, 13.716], [9.272, 9.544, 16.165], [8.926, 6.031, 8.1], [8.643, 1.626, 9.038], [3.774, 10.405, 6.816], [8.711, 1.287, 12.368], [5.065, 5.767, 11.824], [4.245, 7.67, 8.047], [7.83, 5.786, 5.735], [5.251, 8.62, 10.301], [1.404, 4.589, 6.599], [1.659, 7.362, 13.088], [2.052, 8.606, 12.081], [8.938, 6.659, 6.59], [8.978, 0.225, 6.818], [6.948, 5.146, 15.203], [2.813, 1.052, 8.897], [9.922, 6.665, 10.452], [2.414, 2.296, 9.91], [1.325, 1.756, 11.008], [2.049, 5.795, 12.728], [5.724, 7.151, 12.372], [8.029, 9.513, 7.376], [4.676, 6.928, 20.132], [9.488, 1.534, 24.246], [4.24, 9.368, 23.145], [0.741, 7.929, 24.669], [5.989, 1.532, 24.246], [0.346, 2.014, 18.414], [9.488, 6.784, 24.245], [4.162, 9.66, 21.116], [2.49, 8.251, 22.852], [7.738, 9.37, 23.148], [2.489, 6.78, 24.242], [4.208, 4.318, 21.045], [0.736, 5.488, 24.611], [0.739, 4.117, 23.143], [9.738, 5.386, 20.342], [7.734, 5.49, 24.618], [2.366, 10.466, 20.396], [0.628, 9.516, 21.058], [7.74, 2.683, 24.672], [1.126, 10.496, 18.547], [5.989, 3.003, 22.856], [9.324, 9.27, 19.169], [7.74, 7.932, 24.672], [4.238, 7.929, 24.671], [7.737, 4.12, 23.146], [5.886, 9.648, 18.98], [7.536, 8.425, 19.215], [5.685, 0.381, 20.552], [7.487, 6.872, 20.403], [2.489, 3.0, 22.851], [4.237, 2.68, 24.67], [5.65, 4.817, 16.633], [7.734, 0.241, 24.62], [9.477, 0.281, 22.661], [3.316, 9.902, 16.612], [7.25, 2.903, 17.01], [0.741, 2.679, 24.67], [2.484, 0.276, 22.66], [2.743, 6.527, 20.716], [7.844, 4.28, 20.846], [2.504, 8.377, 19.687], [2.522, 3.33, 20.209], [1.387, 7.842, 17.28], [2.504, 5.265, 19.296], [8.1, 2.639, 11.78], [0.739, 9.367, 23.144], [9.488, 8.255, 22.857], [5.984, 0.28, 22.66], [0.736, 0.238, 24.613], [4.239, 4.118, 23.143], [2.486, 5.526, 22.659], [7.643, 9.898, 20.965], [4.353, 6.241, 16.683], [5.989, 6.781, 24.245], [5.983, 5.529, 22.659], [5.982, 5.517, 20.502], [2.092, 2.936, 18.31], [0.709, 6.848, 20.734], [4.239, 0.238, 24.616], [9.676, 6.622, 18.777], [5.99, 8.254, 22.857], [4.382, 3.554, 15.843], [9.476, 5.53, 22.66], [7.72, 3.168, 18.958], [9.557, 0.22, 20.585], [9.488, 3.005, 22.857], [2.489, 1.531, 24.243], [0.503, 8.108, 19.061], [4.238, 5.487, 24.615], [8.952, 1.482, 19.203], [0.814, 4.199, 21.06], [3.708, 1.493, 20.113], [0.972, 1.605, 20.492], [6.315, 1.997, 19.664], [8.764, 5.326, 13.332], [6.086, 3.017, 10.185], [9.734, 3.861, 18.842], [10.204, 1.577, 13.011], [8.818, 2.771, 15.368], [0.047, 1.806, 16.473], [4.89, 1.301, 17.066], [1.51, 5.212, 16.66], [9.469, 4.948, 15.769], [3.628, 8.894, 12.307], [1.092, 9.922, 16.12], [6.736, 9.576, 15.269], [4.04, 8.158, 17.793], [7.258, 8.017, 17.286], [8.36, 7.393, 14.98], [9.546, 4.617, 11.458], [3.948, 3.118, 13.585]]}, "structure_after_r2SCAN": {"cell_angstrom": [10.5, 10.5, 30.0], "elements": "Si O O O O O O Si O Si O O Si O Si Si O O O O O O O Si O Si Si Si O Si O O Si O Si O O O Si Si O O O O O O Si Si O O O O O O Si Si O O O O O Si Si O O O O Si O Si O Si O Hf Hf O Hf Hf Hf O O Hf Hf O O Hf Hf O Hf O O O O O O O Hf O Hf Hf O O O Hf O O O O O O Hf O O Hf O O O Hf O O O Hf O O O Hf O Hf O O O O O O O Hf Hf O Hf Hf O O O O O O O Pr O O Pr O Ba Ba O O Pr O Pr O O Pr Pr", "tags": "0001010101010001011001101010100111000001011010011110001100101100101111101222212122212212112121222111122122112211111112222221122111212121122121111111111111111111111", "positions_angstrom": [[4.192, 7.309, 6.45], [10.113, 2.678, 7.126], [5.676, 0.878, 5.328], [3.469, 5.601, 12.634], [7.445, 2.252, 6.833], [2.282, 1.438, 13.466], [2.158, 2.069, 6.604], [5.049, 8.72, 11.888], [2.629, 6.923, 6.222], [1.152, 1.035, 12.441], [1.363, 6.406, 8.55], [1.452, 5.6, 11.013], [7.486, 5.762, 8.784], [6.693, 7.176, 8.671], [5.198, 10.013, 6.147], [7.955, 0.358, 9.874], [8.448, 8.192, 6.583], [7.603, 4.944, 10.137], [5.45, 1.637, 14.056], [10.499, 6.681, 6.182], [5.989, 3.708, 5.46], [3.677, 2.87, 10.662], [1.739, 8.154, 10.431], [3.377, 1.341, 7.4], [1.033, 4.811, 13.448], [1.363, 6.176, 6.922], [7.489, 6.083, 14.585], [5.959, 2.256, 6.21], [5.915, 9.844, 12.642], [1.162, 3.162, 7.286], [6.44, 9.789, 7.168], [4.876, 5.017, 18.39], [0.868, 6.816, 10.028], [8.756, 0.227, 11.277], [8.837, 1.728, 7.43], [5.156, 6.067, 6.09], [8.263, 9.516, 8.986], [6.666, 4.734, 7.83], [5.213, 7.354, 9.288], [7.082, 8.777, 16.084], [4.788, 8.552, 5.544], [1.038, 9.918, 12.304], [4.785, 6.05, 10.209], [4.737, 2.256, 7.31], [5.565, 4.383, 12.129], [1.644, 3.34, 8.841], [6.424, 5.077, 6.236], [6.285, 0.29, 13.892], [6.464, 0.864, 10.117], [7.827, 0.793, 13.72], [8.47, 9.324, 16.657], [8.926, 6.031, 8.1], [8.643, 1.626, 9.038], [3.774, 10.405, 6.816], [8.708, 1.341, 12.442], [4.912, 5.818, 11.857], [4.245, 7.67, 8.047], [7.83, 5.786, 5.735], [5.246, 8.641, 10.282], [1.404, 4.589, 6.599], [1.577, 7.421, 12.95], [1.962, 8.659, 11.952], [8.938, 6.659, 6.59], [8.978, 0.225, 6.818], [6.014, 5.403, 14.921], [2.813, 1.052, 8.897], [9.844, 6.852, 10.438], [2.384, 2.295, 9.896], [1.282, 1.769, 10.982], [1.853, 5.852, 12.583], [5.444, 7.235, 12.433], [8.029, 9.513, 7.376], [3.228, 7.244, 19.851], [7.984, 1.906, 23.983], [2.736, 9.739, 22.882], [-0.762, 8.3, 24.406], [4.485, 1.904, 23.983], [-1.133, 2.346, 18.131], [7.984, 7.155, 23.982], [2.64, 9.946, 20.839], [0.986, 8.622, 22.589], [6.234, 9.742, 22.885], [0.986, 7.152, 23.979], [2.764, 4.608, 20.776], [-0.768, 5.859, 24.348], [-0.765, 4.488, 22.88], [8.255, 5.772, 20.003], [6.23, 5.862, 24.355], [0.87, 10.767, 20.075], [-0.792, 9.918, 20.856], [6.236, 3.054, 24.409], [-0.283, 10.813, 18.23], [4.486, 3.374, 22.593], [7.859, 9.41, 19.151], [6.236, 8.303, 24.409], [2.734, 8.3, 24.408], [6.234, 4.492, 22.883], [4.359, 9.918, 18.762], [6.009, 8.75, 19.171], [4.118, 0.737, 20.296], [6.152, 7.049, 20.139], [0.985, 3.372, 22.588], [2.733, 3.051, 24.407], [4.608, 5.078, 16.349], [6.23, 0.612, 24.357], [7.973, 0.652, 22.398], [2.153, 10.287, 16.523], [6.054, 3.306, 16.769], [-0.762, 3.05, 24.407], [0.981, 0.648, 22.397], [1.164, 6.937, 20.432], [6.3, 4.511, 20.625], [0.967, 8.697, 19.32], [1.032, 3.667, 19.965], [0.303, 8.062, 16.832], [1.083, 5.631, 19.036], [8.149, 2.788, 12.025], [-0.764, 9.738, 22.881], [7.984, 8.626, 22.594], [4.48, 0.651, 22.397], [-0.768, 0.609, 24.35], [2.735, 4.489, 22.88], [0.982, 5.898, 22.396], [6.111, 10.251, 20.728], [3.234, 6.439, 16.403], [4.485, 7.152, 23.982], [4.479, 5.901, 22.396], [4.473, 5.785, 20.242], [0.613, 3.281, 18.067], [-0.836, 7.242, 20.328], [2.736, 0.609, 24.353], [8.341, 6.782, 18.274], [4.486, 8.625, 22.594], [3.501, 3.697, 15.556], [7.973, 5.902, 22.396], [6.298, 3.438, 18.775], [8.108, 0.51, 20.34], [7.985, 3.376, 22.594], [0.985, 1.902, 23.98], [-0.986, 8.353, 18.39], [2.735, 5.858, 24.352], [7.494, 1.7, 18.888], [-0.653, 4.594, 20.793], [2.225, 1.836, 19.964], [-0.529, 1.938, 20.166], [4.821, 2.182, 19.165], [7.871, 5.928, 13.02], [6.083, 3.081, 10.235], [8.268, 4.116, 18.665], [10.204, 1.442, 13.103], [7.513, 3.087, 15.037], [-1.309, 2.029, 16.175], [4.099, 1.31, 16.698], [0.578, 5.365, 16.298], [8.553, 5.13, 15.385], [3.503, 9.071, 12.194], [0.008, 10.365, 15.908], [6.263, 9.993, 15.259], [2.662, 8.337, 17.598], [5.99, 8.307, 17.204], [7.423, 7.659, 14.99], [9.389, 4.984, 11.724], [3.701, 3.156, 13.342]]}, "notes_on_the_results": {"known_limit": "Where our DFT code holds a lanthanide's 4f shell in the core, it uses pslibrary's PAW files with an added f projector. That projector was set by agreement with VASP, so a repeat in VASP isn't wholly independent. "}, "run_times": ["melt and quench of 2 cells with the learned potential PET-MAD, 64 runs (163 atoms): 4,009 to 5,451 s each on 4 vCPUs (AMD EPYC).", "r²SCAN relaxation in our DFT code, 128 runs (163 atoms): 138 to 1,197 s each on 16 vCPUs (AMD EPYC, Intel Xeon).", "HSE06 single point in our DFT code, 4 runs (163 atoms): 580 to 788 s each on 16 vCPUs (AMD EPYC)."]}